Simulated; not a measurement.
{"formula": "NiSbO2Cl", "space_group": "P2_1/m", "property": "electric field gradients and quadrupole couplings", "method": {"name": "r²SCAN+U+rVV10 (U = 2.4 eV on Ni)", "program": "our DFT code", "known_error": "In our tests on 74 crystals, none a known magnet or with a U, 83 quadrupole couplings lay typically 10% from the measured ones, but small ones can be far off, and in four salts with nearly degenerate d orbitals Fe's Mössbauer splittings were mostly 1.6 to 3 times too large."}, "notes": ["The gradients are for atoms at rest. Vzz is the tensor's principal value of largest size. A coupling is the size of eQVzz/h, for the isotope's tabulated quadrupole moment Q (Stone, IAEA, INDC(NDS)-0833, 2021). A site's number counts its element's sites in the structure's order.", "Spin–orbit coupling is left out, which can move the gradients at and beside Sb. In our tests it moved some heavy elements' by next to nothing, and Bi's in Bi₂Se₃ by over half.", "The gradient at Ni is less sure than the known error says. In our repeats of gradients over 0.3 × 10²¹ V/m² that passed our other checks, our DFT code's and VASP's sizes differed by over a quarter at 17 of 48 sites of Ni and 12 of 44 of Ir, against 4% of all others.", "The gradients are those of the magnetic state, whose order, uneven filling of the orbitals or slight distortion can give a site a gradient or an asymmetry that the structure's symmetry forbids. Where it makes a site's atoms differ, the largest is given. An NQR line leaves out the hyperfine field of that order, which would split it.", "The remaining notes are on the crystal's structure and ground state.", "In our tests on oxides of divalent Mn or Ni, the gap in r²SCAN with a U was mostly too narrow, by up to 1.8 eV.", "r²SCAN+U+rVV10 can choose the wrong magnetic order, or give one to a crystal that really has none."], "caution": "Some of these results are doubtful; see the notes after them.", "values": {"sites": {"Ni": {"Vzz_1e21_V_per_m2": 5.43, "asymmetry": 0.07, "isotope": "61Ni", "quadrupole_coupling_size_MHz": 21.3, "highest_NQR_line_MHz": 10.6}, "Sb": {"Vzz_1e21_V_per_m2": -31.5, "asymmetry": 0.31, "isotope": "121Sb", "quadrupole_coupling_size_MHz": 414, "highest_NQR_line_MHz": 122}, "O1": {"Vzz_1e21_V_per_m2": 6.3, "asymmetry": 0.89, "isotope": "17O", "quadrupole_coupling_size_MHz": 3.9, "highest_NQR_line_MHz": 1.05}, "O2": {"Vzz_1e21_V_per_m2": -3.07, "asymmetry": 0.37, "isotope": "17O", "quadrupole_coupling_size_MHz": 1.9, "highest_NQR_line_MHz": 0.556}, "Cl": {"Vzz_1e21_V_per_m2": 10.9, "asymmetry": 0.13, "Vzz_axis": "towards a neighbouring Ni", "isotope": "35Cl", "quadrupole_coupling_size_MHz": 21.5, "highest_NQR_line_MHz": 10.8}}}, "structure": {"cell": {"a": 5.42, "b": 4.043, "c": 7.142, "beta": 86.09}, "sites": [["Ni", "2e", 0.073, 0.25, 0.1289], ["Sb", "2e", 0.2193, 0.25, 0.6036], ["O", "2e", 0.0144, 0.25, 0.8505], ["O", "2e", 0.9421, 0.25, 0.4062], ["Cl", "2e", 0.4871, 0.25, 0.1779]], "relaxed_in": "r²SCAN+U+rVV10 (U = 2.4 eV on Ni)", "starting_structure": "a calculated one from the Alexandria database"}, "ground_state": {"method": "r²SCAN+U+rVV10", "program": "our DFT code", "energy_above_hull_meV_per_atom": 77, "magnetic_order": "antiferromagnetic"}, "notes_on_the_results": {"notes": ["By Löwdin's projections, Cl's p orbital along the axis of Vzz holds 1.77 electrons, and the two across it 1.90 each on average. These counts move charge from anions to cations, so they compare only between sites with like neighbours, and to about 0.03 electron. In our tests an imbalance of under 0.2 electron followed the gradient poorly.", "Where the asymmetry is near 1, Vzz's sign and axis say little."]}, "run_times": {"this_property": ["Our DFT code, r²SCAN+U+rVV10 single point with electric field gradients (20 atoms, 144 k-points, spin-polarised): 46 s on 16 vCPUs (AMD EPYC).", "Our DFT code, r²SCAN+U+rVV10 single point (20 atoms, 144 k-points, spin-polarised): 2.0 min on 16 vCPUs (Intel Xeon).", "Together these used 44 vCPU-minutes."]}}